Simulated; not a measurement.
{"fragment": "tmm", "formula": "C4H6", "abbreviations": {"tmm": "trimethylenemethane, C4H6"}, "face": "Ni₂Al₃(10-11)", "about": "Part of a network of reactions for the thermal atomic layer deposition of Ni2Al3 on itself. The slab was cut from the crystal at rev-vdW-DF2's lattice (a = 4.023, c = 4.895 Å), and is 8.5 Å thick, with its lowest 56% of atoms held and Al outermost. In rev-vdW-DF2 it had the lowest surface energy of 27 endings of 9 low-index faces that aren't polar, each in its smallest cell, at chemical potentials midway between those of the film's equilibria with its two neighbouring solids. In rev-vdW-DF2's tests of this slab with Cl, CO and an adatom, a finer k-mesh than the energies' moved an energy of adsorption by up to 0.01 eV (0.9%), a wider cell (where the site was the same) by 0.01 eV (0.9%), and more held layers by 0.04 eV (2.9%), where the percentages are of those energies' mean size.", "method": "Plane-wave PAW DFT. rev-vdW-DF2 made the structures and vibrations, from starts that learned potentials proposed, and r²SCAN+rVV10, optB88-vdW and RPBE are single points on those structures. optB88-vdW is close kin to rev-vdW-DF2, so their agreement shows little, and RPBE has no dispersion, so it binds large fragments too weakly. A star marks what is adsorbed. Each fragment is alone in its cell on a clean face, where a film that grows is crowded and rough. Energies are electronic, with no zero-point energy unless they say so. The slab is Al60Ni30, with its lowest 50 atoms held, in a cell of 1.21 nm² by 25 Å, with a dipole correction. Its k-mesh is 2×2 shifted for structures and 3×3 for energies, which are extrapolated from a Gaussian smearing of 0.2 eV. Each energy had a search for lower electronic states. rev-vdW-DF2's also tested for a magnet, and the other methods have spin only where it found one. Free molecules and solids were relaxed in rev-vdW-DF2 too, in cells and meshes of their own, and each method has one cutoff for them and the slab. Atoms count as bonded within 1.22 times the sum of their covalent radii plus 0.1 Å, and hollows of different stacking aren't told apart. Wavenumbers are with the slab held still, so by the reduced mass the stretch of a bond to one of its atoms is too low, by up to about half where that atom is much the lighter.", "search": "The learned potential PET-MAD relaxed 112 starts, which were made by docking it at random sites. It then tried 64 changes to the lowest. Another learned potential relaxed 144 more starts. DFT relaxed 2 of the proposed structures.", "known_errors": ["Against 9 binding energies of H, O and small molecules on Ru, Rh and Ir, derived from measurements, the mean absolute error was 0.33 eV (29% of the mean size) in rev-vdW-DF2, 0.49 (43%) in r²SCAN+rVV10, 0.33 (29%) in optB88-vdW and 0.29 (25%) in RPBE. In rev-vdW-DF2, all of them were too strong. RPBE's error is mostly that of NH₃ and two alkanes, which it binds too weakly or not at all. In rev-vdW-DF2, 7 differences between them of over 0.2 eV (0.61 on average) were 25% off, and 100% had the right sign. So rev-vdW-DF2 missed our pass mark (0.2 eV and 25%, with differences under 50% off and 85% right in sign). Trends between faces are barely tested. No measured case had a halogen, a precursor or a large ligand, or was on Mo or a compound.", "A random 75 early fragments were searched again, about three times as hard and from another seed. In rev-vdW-DF2 that found a state over 0.1 eV lower (3% of a mean formation energy) in 6 of them, by at most 0.8 eV. The larger ones among them had had about 50 to 65 starts on PET-MAD, where later ones have 112."], "first_starts_that_became_something_else_on_PET-MAD": {"cyclo[C(CH2)CH2CH2]*": 5}, "formation_energy_eV": {"reaction": "4 CH4(g) → tmm* + 5 H2(g)", "rev-vdW-DF2": 2.03, "r²SCAN+rVV10": 2.35, "optB88-vdW": 1.93, "RPBE": 3.24, "range": "1.31 eV, 55% of their mean size (0.42 eV without RPBE)", "signs": "agree"}, "in_rev-vdW-DF2": {"bonded": "C to 1 Al (×3)", "bonds_to_the_slab_Å": {"C1–Al(s)": [2.13], "C5–Al(s)": [2.13], "C8–Al(s)": [2.13]}, "own_bonds_Å": {"C1–C4": 1.45, "C4–C5": 1.43, "C4–C8": 1.45}, "bader_charge_e": -1.5, "bader_charges_e": {"C1": -0.53, "C4": -0.01, "C5": -0.49, "C8": -0.53}, "work_function_eV": {"clean": 3.87, "with_it": 3.72}, "largest_move_of_a_slab_atom_Å": 0.28, "wavenumbers_cm-1": "122 125 143 313 340 358 421 442 624 655 687 742 824 851 875 974 996 1027 1037 1298 1322 1421 1428 1446 2965 2971 2997 3038 3040 3070", "poses_and_their_eV_above_it_on_the_structures_mesh": [["C to 1 Al (×3)", 0.0], ["C to 1 Al (×3)", 0.19]], "structure_Å": "C1 0.00 0.00 2.25; H2 0.57 0.88 2.57; H3 -0.98 -0.04 2.76; C4 0.73 -1.25 2.33; C5 0.00 -2.47 2.24; H6 -1.04 -2.44 2.56; H7 0.53 -3.38 2.56; C8 2.18 -1.30 2.25; H9 2.69 -0.38 2.57; H10 2.61 -2.18 2.76; Al(s) -0.53 0.36 0.22; Al(s) -0.08 -2.61 0.12; Al(s) 2.76 -1.60 0.22"}, "run_times": ["a search for a fragment's poses with the learned potential PET-MAD (100 atoms): 664 s on 16 vCPUs (Intel Xeon).", "relaxations with a learned potential, and not DFT (100 atoms): 17 s on one shared H100.", "rev-vdW-DF2 relaxation of a slab, 3 runs (90 to 100 atoms): 31 to 73 s each on 16 vCPUs (AMD EPYC).", "rev-vdW-DF2 single point on a slab, with a search for lower electronic states, 3 runs (90 to 100 atoms): 43 to 650 s each on 16 vCPUs (AMD EPYC, Intel Xeon).", "r²SCAN+rVV10 single point on a slab, with a search for lower electronic states, 2 runs (90 to 100 atoms): 135 to 163 s each on 16 vCPUs (AMD EPYC).", "optB88-vdW single point on a slab, with a search for lower electronic states, 2 runs (90 to 100 atoms): 32 to 59 s each on 16 vCPUs (AMD EPYC).", "RPBE single point on a slab, with a search for lower electronic states, 2 runs (90 to 100 atoms): 40 to 42 s each on 16 vCPUs (AMD EPYC).", "rev-vdW-DF2 force constants of an adsorbate by finite differences in the DFT code, 2 runs (100 atoms): 459 to 602 s each on 16 vCPUs (AMD EPYC, Intel Xeon)."]}